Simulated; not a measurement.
{"material": "amorphous B₀.₆Al₀.₄O₁.₅ on monolayer WSe₂", "family": "amorphous insulators on monolayer channels", "design": {"channel": "WSe2", "host": "B", "guest": "Al", "share": 0.4, "nitrogen": 0}, "what": "one periodic stack of amorphous B₀.₆Al₀.₄O₁.₅ and monolayer WSe₂, with two interfaces", "formula": "Al24W12B36H8O94Se24", "method": "A stack is periodic, with one perfect trigonal prismatic sheet of 12 formula units between the two faces of a film of the insulator. The film was melted and quenched alone by the learned potential PET-MAD, with every mass set to 25 u, and four hydrogens on each face, which extra anions balance (two H₂O in an oxide). Restraints kept it within 21 Å, the anions apart, and each hydrogen on an anion near its face. That potential, with D3's dispersion, laid the sheet on the film and set the stack's height. Then r²SCAN+rVV10 relaxed its atoms for up to about eight steps at Γ, and r²SCAN at one other k-point lined up the sheet and the film's middle by the potentials at their atoms. The insulator's edges are medians over 6 cells of the glass alone, which PET-MAD quenched and r²SCAN relaxed. They are from PBE0 with 1/ε∞ of exact exchange, in one snapshot of PET-MAD's zero-point and 300 K vibrations. The sheet is cut from the 2H crystal, as r²SCAN+rVV10 relaxes that. Its edges are the free sheet's in HSE06, each moved as spin–orbit coupling moves r²SCAN's. The code is our DFT code, but for the crystal, the spin–orbit shifts and the glass's ε∞, which are VASP's.", "check_against_measurements": {"summary": "This method failed its check, against 20 barriers for holes by photoemission on MoS₂ and WS₂ of one or more layers. A change of insulator was 1.31 eV off (root mean square), where 0.5 was allowed and predicting no change gives 1.28. The values were 1.0 eV off, and the worst, one each of TiO₂ and ZnO, 2.5 eV. Three changes of channel on silica were 0.95 eV off, against 0.57. Six conduction edges by internal photoemission were from 0.4 eV too low to 1.4 eV too high. These figures are from before hydrogen was tethered to the anions in the melt. The channel's gap, which the barrier for electrons subtracts, is unchecked, as are the density, the permittivity and the bonds.", "properties": {}}, "caveats": ["The barriers rest on the dipoles of the film's faces, which the potential and the assumed amount of hydrogen set, and the standard errors leave that out. The potential feels no long-range field, and nothing keeps a film unpolarised. So a stack's barriers are for the film's middle, between faces whose own can differ by 2 eV. An insulator that is grown on a sheet may meet it quite differently, and its screening of the sheet's gap isn't included.", "A stack has a gap if r²SCAN gives it over 0.3 eV at its one k-point. The others are averaged in, and the mean is unsound if they are the majority.", "By our own rule, a cell is partly crystallised if its cations' strongest Bragg peak is over half a perfect crystal's. Glassy ones have 0.15 to 0.4 of it, and some lie between.", "The hybrid's gaps of these glasses can miss those of real films by about 2 eV either way. Silica's is 9.9 eV against a measured 8.9 (Afanas'ev and Stesmans, 2000).", "The quick quench leaves defects in some films, such as molecules of water, or silicon with under four anions."], "this_stack": {"electron_barrier_ev": 2.465, "hole_barrier_ev": 4.593, "r2scan_gap_at_one_k_point_ev": 2.291}, "mean_of_all_stacks": {"electron_barrier_ev": 2.21, "hole_barrier_ev": 4.847, "percent_with_a_gap": 100.0}, "partly_crystallised": false, "strongest_bragg_peak_of_the_cations": 0.161, "closest_pair_across_without_hydrogen": {"atoms": "Se–O", "angstrom": 3.14}, "hydrogens_on_no_anion": 0, "oxygens_with_two_or_more_hydrogens": 1, "quench_ps": 14.4, "structure_from_learned_potential": {"lattice_angstrom": [[11.424, 0.0, 0.0], [-5.712, 9.894, 0.0], [0.0, 0.0, 28.474]], "sites_fractional": [["W", 0.1584, 0.6613, 0.0553], ["Se", 0.823, 0.3268, 0.997], ["Se", 0.8247, 0.3266, 0.114], ["W", 0.3243, 0.9927, 0.056], ["Se", 0.9914, 0.6607, 0.9976], ["Se", 0.9917, 0.66, 0.1143], ["W", 0.1575, 0.1599, 0.0556], ["Se", 0.8247, 0.8262, 0.9972], ["Se", 0.8238, 0.8269, 0.1141], ["W", 0.324, 0.4935, 0.0551], ["Se", 0.9908, 0.1592, 0.9969], ["Se", 0.99, 0.16, 0.1133], ["W", 0.4903, 0.8264, 0.0554], ["Se", 0.1571, 0.4936, 0.9968], ["Se", 0.1561, 0.4929, 0.1124], ["W", 0.4907, 0.3263, 0.0557], ["Se", 0.1581, 0.9932, 0.9975], ["Se", 0.1579, 0.994, 0.1143], ["W", 0.6573, 0.6605, 0.0557], ["Se", 0.3242, 0.3261, 0.9973], ["Se", 0.324, 0.3275, 0.1138], ["W", 0.8233, 0.9927, 0.0553], ["Se", 0.4911, 0.6602, 0.9968], ["Se", 0.4892, 0.6591, 0.1135], ["W", 0.6573, 0.1595, 0.0558], ["Se", 0.3246, 0.8276, 0.9968], ["Se", 0.3241, 0.8258, 0.1143], ["W", 0.8246, 0.4937, 0.0559], ["Se", 0.4909, 0.1593, 0.9977], ["Se", 0.4909, 0.1601, 0.1143], ["W", 0.9913, 0.8269, 0.056], ["Se", 0.6577, 0.4937, 0.9978], ["Se", 0.6572, 0.4935, 0.1141], ["W", 0.9895, 0.3259, 0.0549], ["Se", 0.6571, 0.9934, 0.997], ["Se", 0.657, 0.9924, 0.1141], ["O", 0.5334, 0.043, 0.6202], ["O", 0.5389, 0.2441, 0.8296], ["O", 0.0623, 0.8454, 0.5195], ["B", 0.0656, 0.5761, 0.5316], ["O", 0.6057, 0.7479, 0.563], ["B", 0.3243, 0.1601, 0.8726], ["O", 0.6357, 0.5355, 0.6915], ["B", 0.1345, 0.6875, 0.3074], ["B", 0.365, 0.3903, 0.3833], ["O", 0.5542, 0.2787, 0.652], ["B", 0.2492, 0.4694, 0.7379], ["O", 0.896, 0.1754, 0.5757], ["O", 0.285, 0.0281, 0.879], ["B", 0.5293, 0.3579, 0.6203], ["O", 0.8357, 0.3277, 0.2882], ["O", 0.1438, 0.5779, 0.8505], ["Al", 0.6723, 0.2121, 0.6346], ["O", 0.3721, 0.4875, 0.264], ["Al", 0.6639, 0.4701, 0.3779], ["B", 0.2599, 0.2483, 0.715], ["Al", 0.291, 0.5935, 0.3657], ["O", 0.1628, 0.7234, 0.6554], ["Al", 0.4599, 0.5318, 0.3168], ["Al", 0.8727, 0.2823, 0.5378], ["Al", 0.3389, 0.2081, 0.4592], ["B", 0.8544, 0.9541, 0.4313], ["O", 0.3825, 0.0089, 0.688], ["O", 0.6449, 0.8732, 0.2989], ["O", 0.6087, 0.1127, 0.6954], ["B", 0.6282, 0.3746, 0.4737], ["O", 0.3243, 0.4099, 0.7186], ["O", 0.0309, 0.0774, 0.5508], ["Al", 0.6872, 0.4891, 0.7421], ["O", 0.9903, 0.822, 0.3936], ["B", 0.6745, 0.3509, 0.5546], ["O", 0.319, 0.5399, 0.6361], ["O", 0.7369, 0.2895, 0.578], ["B", 0.5739, 0.8325, 0.6861], ["O", 0.1596, 0.6552, 0.5018], ["O", 0.4335, 0.2564, 0.8987], ["O", 0.7182, 0.3938, 0.5109], ["B", 0.0818, 0.8044, 0.3679], ["O", 0.6276, 0.0682, 0.4521], ["Al", 0.3377, 0.4455, 0.5902], ["O", 0.6822, 0.4532, 0.436], ["O", 0.9932, 0.0373, 0.6461], ["O", 0.0517, 0.3228, 0.6908], ["O", 0.5937, 0.4577, 0.7945], ["B", 0.2846, 0.994, 0.4059], ["Al", 0.2212, 0.4962, 0.8288], ["O", 0.177, 0.3525, 0.8682], ["O", 0.3967, 0.8763, 0.4535], ["O", 0.2262, 0.0309, 0.4414], ["O", 0.2905, 0.6048, 0.4242], ["B", 0.9288, 0.3226, 0.2606], ["B", 0.5762, 0.3322, 0.793], ["O", 0.8627, 0.6169, 0.892], ["O", 0.4538, 0.4199, 0.6297], ["O", 0.0287, 0.4797, 0.6452], ["O", 0.142, 0.179, 0.7496], ["O", 0.7119, 0.3878, 0.3388], ["B", 0.5505, 0.303, 0.8737], ["B", 0.9109, 0.5722, 0.7941], ["O", 0.1471, 0.3257, 0.2032], ["Al", 0.4589, 0.5372, 0.6768], ["O", 0.2553, 0.5811, 0.7216], ["O", 0.2173, 0.1545, 0.5068], ["O", 0.4168, 0.0781, 0.3974], ["O", 0.6703, 0.3994, 0.8914], ["B", 0.9701, 0.3506, 0.6652], ["B", 0.7665, 0.1114, 0.4547], ["O", 0.0238, 0.647, 0.5653], ["O", 0.8319, 0.2537, 0.6632], ["O", 0.3006, 0.9496, 0.5983], ["O", 0.8294, 0.5294, 0.2738], ["O", 0.5805, 0.3741, 0.5763], ["Al", 0.5256, 0.9419, 0.5002], ["Al", 0.4834, 0.1824, 0.7083], ["Al", 0.9944, 0.6216, 0.6295], ["O", 0.0446, 0.7256, 0.3289], ["O", 0.6786, 0.9605, 0.525], ["O", 0.8309, 0.4742, 0.8278], ["O", 0.2638, 0.2025, 0.8401], ["O", 0.5296, 0.9123, 0.3613], ["O", 0.2146, 0.8779, 0.3798], ["O", 0.3537, 0.2078, 0.7367], ["B", 0.9201, 0.0754, 0.5699], ["O", 0.6092, 0.3009, 0.7484], ["O", 0.5388, 0.703, 0.693], ["O", 0.8577, 0.5692, 0.7517], ["O", 0.4593, 0.6865, 0.3376], ["Al", 0.0308, 0.2466, 0.746], ["O", 0.2115, 0.9669, 0.7994], ["B", 0.4833, 0.6793, 0.5389], ["B", 0.1301, 0.6835, 0.8369], ["O", 0.4715, 0.0201, 0.5398], ["B", 0.3887, 0.5826, 0.2325], ["O", 0.1574, 0.3994, 0.7756], ["Al", 0.2323, 0.9043, 0.6546], ["O", 0.314, 0.3036, 0.418], ["O", 0.0439, 0.4338, 0.244], ["O", 0.8466, 0.2154, 0.4821], ["B", 0.16, 0.1859, 0.5441], ["B", 0.0346, 0.7776, 0.5589], ["O", 0.8031, 0.0381, 0.4258], ["Al", 0.2339, 0.1223, 0.7844], ["O", 0.908, 0.1954, 0.2493], ["Al", 0.644, 0.7544, 0.2614], ["O", 0.3014, 0.4413, 0.3553], ["O", 0.214, 0.2926, 0.5713], ["O", 0.4697, 0.8609, 0.6769], ["O", 0.5105, 0.6953, 0.2216], ["Al", 0.7927, 0.6452, 0.2966], ["O", 0.4986, 0.2787, 0.4803], ["O", 0.4397, 0.7514, 0.513], ["Al", 0.0913, 0.9819, 0.4851], ["O", 0.8193, 0.9347, 0.5799], ["O", 0.7928, 0.8349, 0.4036], ["O", 0.6242, 0.6097, 0.2913], ["O", 0.3891, 0.5762, 0.8168], ["O", 0.2124, 0.8091, 0.8557], ["B", 0.1529, 0.4395, 0.221], ["O", 0.0385, 0.6711, 0.8036], ["B", 0.6949, 0.8806, 0.5545], ["B", 0.7882, 0.496, 0.8696], ["O", 0.2178, 0.2021, 0.6697], ["B", 0.8543, 0.7684, 0.3876], ["O", 0.4987, 0.4439, 0.3643], ["Al", 0.3039, 0.7035, 0.4697], ["O", 0.7696, 0.7337, 0.6485], ["B", 0.1142, 0.0673, 0.6645], ["O", 0.4101, 0.5453, 0.5423], ["O", 0.7837, 0.649, 0.3612], ["Al", 0.2131, 0.5944, 0.6638], ["Al", 0.8982, 0.8746, 0.6233], ["B", 0.7512, 0.6149, 0.6618], ["Al", 0.4993, 0.986, 0.408], ["O", 0.9999, 0.8055, 0.6022], ["B", 0.5484, 0.8297, 0.3331], ["O", 0.1804, 0.6185, 0.3318], ["Al", 0.7614, 0.1034, 0.7074], ["B", 0.2313, 0.9321, 0.8429], ["O", 0.703, 0.9399, 0.6887], ["O", 0.1635, 0.728, 0.262], ["B", 0.4288, 0.0007, 0.5837], ["O", 0.1327, 0.963, 0.6778], ["O", 0.2676, 0.5646, 0.2126], ["O", 0.8633, 0.1554, 0.7556], ["O", 0.83, 0.5595, 0.6505], ["O", 0.8238, 0.7894, 0.2583], ["B", 0.7926, 0.4173, 0.3005], ["O", 0.0061, 0.444, 0.5395], ["B", 0.4933, 0.9918, 0.6711], ["O", 0.9524, 0.9768, 0.4614], ["H", 0.9067, 0.8579, 0.2448], ["H", 0.2095, 0.6876, 0.2461], ["H", 0.8284, 0.1252, 0.2648], ["H", 0.0645, 0.2464, 0.2133], ["H", 0.8201, 0.6213, 0.9206], ["H", 0.1835, 0.3647, 0.9018], ["H", 0.451, 0.6712, 0.8182], ["H", 0.2178, 0.2927, 0.858]]}, "structure_after_r2scan": {"lattice_angstrom": [[11.424, 0.0, 0.0], [-5.712, 9.894, 0.0], [0.0, 0.0, 28.474]], "sites_fractional": [["W", 0.1042, 0.598, 0.0519], ["Se", 0.7689, 0.2635, 0.9939], ["Se", 0.7706, 0.2633, 0.1115], ["W", 0.2704, 0.9296, 0.0526], ["Se", 0.936, 0.5964, 0.9941], ["Se", 0.938, 0.5971, 0.1114], ["W", 0.1033, 0.0966, 0.0525], ["Se", 0.7696, 0.7626, 0.9942], ["Se", 0.7701, 0.7637, 0.1115], ["W", 0.27, 0.4295, 0.0521], ["Se", 0.9365, 0.0962, 0.9937], ["Se", 0.937, 0.0973, 0.1112], ["W", 0.4361, 0.7629, 0.0526], ["Se", 0.103, 0.4295, 0.9933], ["Se", 0.1027, 0.4307, 0.1098], ["W", 0.4366, 0.263, 0.0527], ["Se", 0.1036, 0.9296, 0.9939], ["Se", 0.1037, 0.9302, 0.1113], ["W", 0.6028, 0.5966, 0.0531], ["Se", 0.27, 0.2623, 0.9936], ["Se", 0.27, 0.2635, 0.1111], ["W", 0.7702, 0.9301, 0.0526], ["Se", 0.4372, 0.5968, 0.9937], ["Se", 0.4349, 0.5953, 0.1111], ["W", 0.6036, 0.0967, 0.0529], ["Se", 0.271, 0.7644, 0.9934], ["Se", 0.2698, 0.7628, 0.1114], ["W", 0.7702, 0.43, 0.0531], ["Se", 0.4374, 0.0966, 0.9943], ["Se", 0.4366, 0.0964, 0.1115], ["W", 0.9368, 0.7633, 0.0528], ["Se", 0.6034, 0.4306, 0.995], ["Se", 0.603, 0.4298, 0.1118], ["W", 0.9358, 0.2628, 0.0521], ["Se", 0.6033, 0.9301, 0.9941], ["Se", 0.6031, 0.9293, 0.1114], ["O", 0.5446, 0.0577, 0.6213], ["O", 0.5658, 0.2732, 0.8304], ["O", 0.078, 0.8605, 0.5208], ["B", 0.0807, 0.5942, 0.5343], ["O", 0.6193, 0.7701, 0.5666], ["B", 0.3514, 0.1845, 0.8746], ["O", 0.6543, 0.5558, 0.6926], ["B", 0.1409, 0.6895, 0.3071], ["B", 0.3724, 0.401, 0.3855], ["O", 0.5694, 0.2957, 0.653], ["B", 0.2839, 0.5032, 0.7504], ["O", 0.9156, 0.1977, 0.5766], ["O", 0.3107, 0.0523, 0.8806], ["B", 0.5452, 0.3764, 0.6219], ["O", 0.8302, 0.3305, 0.2888], ["O", 0.1779, 0.6063, 0.8551], ["Al", 0.684, 0.2264, 0.6346], ["O", 0.364, 0.4891, 0.2664], ["Al", 0.6716, 0.4874, 0.3782], ["B", 0.2796, 0.2717, 0.7176], ["Al", 0.2961, 0.6018, 0.3679], ["O", 0.1744, 0.7358, 0.6597], ["Al", 0.4585, 0.5371, 0.3174], ["Al", 0.8849, 0.2987, 0.5384], ["Al", 0.3522, 0.2173, 0.4595], ["B", 0.8659, 0.965, 0.4325], ["O", 0.3979, 0.0254, 0.6903], ["O", 0.6424, 0.8749, 0.297], ["O", 0.624, 0.1277, 0.6961], ["B", 0.6407, 0.3916, 0.4738], ["O", 0.3429, 0.4267, 0.7227], ["O", 0.0477, 0.0955, 0.553], ["Al", 0.7151, 0.5097, 0.7409], ["O", 0.0021, 0.8454, 0.3872], ["B", 0.6874, 0.3685, 0.5551], ["O", 0.331, 0.5529, 0.6393], ["O", 0.7468, 0.3031, 0.5778], ["B", 0.5871, 0.8465, 0.6875], ["O", 0.1777, 0.672, 0.5051], ["O", 0.4618, 0.2813, 0.8998], ["O", 0.7307, 0.4118, 0.5113], ["B", 0.093, 0.8189, 0.3649], ["O", 0.6403, 0.0805, 0.4531], ["Al", 0.3523, 0.462, 0.5927], ["O", 0.6923, 0.4734, 0.4366], ["O", 0.0103, 0.0568, 0.6494], ["O", 0.0649, 0.3353, 0.6892], ["O", 0.6226, 0.4852, 0.7934], ["B", 0.2954, 0.0036, 0.4054], ["Al", 0.2179, 0.4971, 0.8312], ["O", 0.2173, 0.3818, 0.8734], ["O", 0.4084, 0.8923, 0.455], ["O", 0.2375, 0.0406, 0.4414], ["O", 0.3027, 0.6195, 0.4264], ["B", 0.9216, 0.3187, 0.2618], ["B", 0.601, 0.3579, 0.7932], ["O", 0.8803, 0.6605, 0.8814], ["O", 0.4703, 0.4384, 0.6319], ["O", 0.0405, 0.4939, 0.6461], ["O", 0.1602, 0.1989, 0.7516], ["O", 0.7165, 0.4043, 0.3388], ["B", 0.5785, 0.3332, 0.8745], ["B", 0.9402, 0.5908, 0.7928], ["O", 0.1371, 0.3126, 0.2049], ["Al", 0.4687, 0.5513, 0.6797], ["O", 0.2699, 0.597, 0.7252], ["O", 0.2305, 0.165, 0.5072], ["O", 0.4281, 0.0885, 0.3975], ["O", 0.6974, 0.4364, 0.8903], ["B", 0.9827, 0.3631, 0.6644], ["B", 0.7799, 0.1257, 0.4559], ["O", 0.0429, 0.6673, 0.5684], ["O", 0.8441, 0.267, 0.6622], ["O", 0.3106, 0.959, 0.602], ["O", 0.8312, 0.5365, 0.2721], ["O", 0.5965, 0.3946, 0.5777], ["Al", 0.5376, 0.961, 0.502], ["Al", 0.5004, 0.2003, 0.7099], ["Al", 0.0096, 0.637, 0.6319], ["O", 0.056, 0.7343, 0.3279], ["O", 0.6898, 0.9843, 0.5296], ["O", 0.8584, 0.4966, 0.8272], ["O", 0.2894, 0.227, 0.8422], ["O", 0.541, 0.9207, 0.3627], ["O", 0.2246, 0.8884, 0.3792], ["O", 0.3731, 0.2266, 0.739], ["B", 0.9372, 0.096, 0.5711], ["O", 0.6305, 0.3223, 0.7485], ["O", 0.5516, 0.7174, 0.6968], ["O", 0.8861, 0.588, 0.7504], ["O", 0.4624, 0.6932, 0.3388], ["Al", 0.0461, 0.2632, 0.745], ["O", 0.2255, 0.9872, 0.8022], ["B", 0.4977, 0.7008, 0.5421], ["B", 0.1553, 0.7051, 0.8388], ["O", 0.4771, 0.0351, 0.5412], ["B", 0.3791, 0.5779, 0.2322], ["O", 0.1553, 0.4095, 0.7782], ["Al", 0.2445, 0.9167, 0.6588], ["O", 0.3237, 0.3137, 0.4202], ["O", 0.0377, 0.4271, 0.2447], ["O", 0.8588, 0.2313, 0.483], ["B", 0.1783, 0.2001, 0.5451], ["B", 0.0516, 0.7971, 0.5613], ["O", 0.8182, 0.0523, 0.428], ["Al", 0.2522, 0.1435, 0.7864], ["O", 0.8977, 0.1898, 0.2524], ["Al", 0.6373, 0.7546, 0.2587], ["O", 0.3049, 0.4491, 0.3584], ["O", 0.2389, 0.3074, 0.5719], ["O", 0.4836, 0.8758, 0.6783], ["O", 0.5002, 0.6908, 0.2206], ["Al", 0.7887, 0.6499, 0.2936], ["O", 0.5126, 0.2907, 0.4803], ["O", 0.4568, 0.7718, 0.5142], ["Al", 0.1044, 0.9935, 0.4853], ["O", 0.8352, 0.9567, 0.5817], ["O", 0.8031, 0.849, 0.4035], ["O", 0.6199, 0.6119, 0.2901], ["O", 0.3707, 0.5617, 0.7961], ["O", 0.2239, 0.8296, 0.8592], ["B", 0.1437, 0.4281, 0.221], ["O", 0.0708, 0.6836, 0.8016], ["B", 0.708, 0.9033, 0.558], ["B", 0.8114, 0.5302, 0.8661], ["O", 0.2365, 0.2218, 0.6723], ["B", 0.8649, 0.7863, 0.3841], ["O", 0.5046, 0.4563, 0.3657], ["Al", 0.3191, 0.7201, 0.4715], ["O", 0.7853, 0.7542, 0.649], ["B", 0.1322, 0.0867, 0.6677], ["O", 0.4227, 0.5669, 0.5459], ["O", 0.7908, 0.6656, 0.3588], ["Al", 0.2217, 0.6021, 0.6684], ["Al", 0.9151, 0.8961, 0.6248], ["B", 0.7666, 0.6349, 0.6621], ["Al", 0.5118, 0.9972, 0.4086], ["O", 0.0167, 0.8279, 0.6038], ["B", 0.5523, 0.8355, 0.3331], ["O", 0.1843, 0.6215, 0.3334], ["Al", 0.7775, 0.1182, 0.706], ["B", 0.2484, 0.9542, 0.8456], ["O", 0.7169, 0.9535, 0.6883], ["O", 0.1672, 0.7234, 0.2612], ["B", 0.4375, 0.0137, 0.5856], ["O", 0.1494, 0.9817, 0.6812], ["O", 0.2575, 0.5523, 0.2108], ["O", 0.8777, 0.1691, 0.7542], ["O", 0.8441, 0.5777, 0.6507], ["O", 0.817, 0.7911, 0.2551], ["B", 0.7941, 0.4258, 0.2998], ["O", 0.0149, 0.4615, 0.5408], ["B", 0.5072, 0.0071, 0.6726], ["O", 0.9612, 0.9819, 0.4633], ["H", 0.8973, 0.8579, 0.2396], ["H", 0.2065, 0.6769, 0.2449], ["H", 0.8173, 0.1212, 0.2681], ["H", 0.0531, 0.2344, 0.2147], ["H", 0.8433, 0.6754, 0.9096], ["H", 0.1978, 0.3779, 0.9067], ["H", 0.4524, 0.6479, 0.7949], ["H", 0.2517, 0.3147, 0.8625]]}, "definitions": "The barrier for holes is the channel's valence edge less the insulator's, and that for electrons is the insulator's conduction edge less the channel's. By our own rule, the glass's valence edge passes over one filled level for every 20 anions, which in oxides usually puts it 0.2 to 0.7 eV under the highest, and with nitrogen can put it further. Its conduction edge passes over up to as many empty levels that are spread over fewer than ten atoms.", "run_times": ["r²SCAN and HSE06 on the channel in our DFT code, 2 runs (3 to 12 atoms): 24 to 45 s each on 16 vCPUs (AMD EPYC, Intel Xeon).", "melt, quench and vibrations of the glass with PET-MAD, 6 runs (125 atoms): 2,730 to 4,845 s each on 4 vCPUs (AMD EPYC).", "r²SCAN relaxation of the glass in our DFT code, 6 runs (125 atoms): 120 to 436 s each on 16 vCPUs (AMD EPYC, Intel Xeon).", "levels of the glass in our DFT code, once with HSE06 and twice with dielectric-dependent PBE0, 6 runs (125 atoms): 251 to 324 s each on 16 vCPUs (AMD EPYC, Intel Xeon).", "melt and quench of the film with PET-MAD, 16 runs (162 atoms): 988 to 3,281 s each on 4 vCPUs (AMD EPYC, Intel Xeon).", "relaxation of the sheet on the film with PET-MAD and D3, 16 runs (198 atoms): 589 to 755 s each on 4 vCPUs (AMD EPYC).", "r²SCAN+rVV10 relaxation of the stack in our DFT code, 16 runs (198 atoms): 75 to 157 s each on 16 vCPUs (AMD EPYC, Intel Xeon)."]}